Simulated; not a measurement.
{"property": "how strain changes a point defect's energies", "host": "C11b MoSi2", "formula": "MoSi2", "defect": "Pt on a site of Mo", "symbol": "Pt_Mo", "method": "Plane-wave PAW DFT, in a supercell of 108 sites with 6×6×4 k-points, Methfessel–Paxton smearing of 0.2 eV and the defect's own symmetry, at 0 K and without vibrations, dispersion or spin–orbit coupling. It started on that site and was rattled and relaxed, and no other site was searched. PBEsol relaxed the atoms to 0.005 eV/Å without strain, and to 0.01 at each strain of the series. r²SCAN and RPBE each moved the atoms again, without strain. Each method has its own lattice and elastic constants, and its cutoff's middle is 390 eV in PBEsol, 570 eV in r²SCAN and 390 eV in RPBE. Each relaxed cell was searched for lower electronic states of that symmetry. A strained one starts from the unstrained structure and magnetic order, so another form may come lower under strain. Dipoles come from the stress less the perfect supercell's, averaged over the defect's own symmetry.", "known_error": "On about 4×4×4 k-points the main method (PBEsol, or RPBE in Fe, Co and Ni) missed 63 measured volumes of solutes and vacancies in elemental metals by just over 25% of their mean size on average, with every clear sign right, which narrowly fails a mark that was set beforehand. It was worst in iron and for both vacancies that were checked, whose contractions came out about twice the measured ones. No compound was checked. The series' departures from straight lines depend on the k-mesh, and are unsure.", "definitions": "Strain and stress are positive in tension. The conventional cell's a lies along x and its b in the plane of x and y, and tensors are listed as xx, yy, zz, yz, xz and xy. The elastic dipole is minus the formation energy's slope in the strain, with the atoms' chemical potentials fixed. The relaxation volume is that energy's slope in the pressure, where 1 Å³ is 6.24 meV/GPa. It's the crystal's change of volume at a fixed number of sites. An atom's listed neighbours are only its nearest, and may leave out bonds that are over about a tenth longer. Under biaxial strain the crystal is a film on the named plane with a free face, and under uniaxial stress a bar along the named direction with free sides, both by linear elasticity.", "notes": ["In this host the slopes under biaxial strain or uniaxial stress may depend on the k-mesh. In three of eight repeats on a finer k-mesh in non-cubic metals, a single defect's slope under biaxial strain or uniaxial stress moved by 12 to 17%, while its volume held."], "host_crystal": {"space_group": "I4/mmm", "a_b_c_Å": {"PBEsol": [3.19, 3.19, 7.82], "r²SCAN": [3.202, 3.202, 7.818], "RPBE": [3.231, 3.231, 7.904]}, "volume_per_atom_Å3": {"PBEsol": 13.27, "r²SCAN": 13.36, "RPBE": 13.75}, "bulk_modulus_GPa": {"PBEsol": 219, "r²SCAN": 218, "RPBE": 198}, "elastic_constants_in_PBEsol_GPa": {"C11": 416, "C12": 121, "C13": 95, "C33": 523, "C44": 206, "C66": 201}}, "structure_in_PBEsol": {"point_group_within_0.04_Å": "4/mmm", "in_words": "One Pt has 10 Si at 2.64 to 2.68 Å, and lies on a site of Mo, which in the perfect crystal has 10 neighbours at a mean 2.60 Å.", "nearest_atoms_Å": ["Pt 0.00 0.00 0.00", "Si 1.63 -1.63 -1.29", "Si 1.63 -1.63 1.29", "Si -1.63 1.63 -1.29", "Si -1.63 1.63 1.29", "Si -1.63 -1.63 -1.29", "Si -1.63 -1.63 1.29", "Si 1.63 1.63 -1.29", "Si 1.63 1.63 1.29", "Si 0.00 0.00 2.68", "Si 0.00 0.00 -2.68"]}, "Bader_charges_and_volumes_in_PBEsol": "Pt -1.22 e and 18.9 Å³; the perfect host's Mo +0.04 e and 14.7 Å³; the perfect host's Si -0.02 e and 12.6 Å³", "elastic_dipole_eV": {"PBEsol": [4.9, 4.9, -0.5, 0.0, 0.0, 0.0], "r²SCAN": [5.1, 5.1, -1.7, 0.0, 0.0, 0.0], "RPBE": [5.1, 5.1, 0.1, 0.0, 0.0, 0.0]}, "relaxation_volume_Å3": {"PBEsol": 2.5, "r²SCAN": 2.4, "RPBE": 3.0}, "slopes_of_the_formation_energy": {"meV_per_%_of_biaxial_strain": {"(0 0 1)": {"PBEsol": -100, "r²SCAN": -108, "RPBE": -102}}, "meV_per_%_of_strain_under_uniaxial_stress": {"[1 0 0]": {"PBEsol": -37, "r²SCAN": -41, "RPBE": -38}}}, "agreement_of_the_methods": "Each of the defect's volumes and slopes has 3 methods. Of the 3 that aren't close to zero, they agree on every sign, and their range is a median 10% of the largest size.", "series_in_PBEsol": {"hydrostatic_pressure": {"volume_change_%": [-1.5, 0.0, 1.5], "pressure_GPa": [3.39, 0.0, -3.16], "defect": {"change_in_formation_energy_meV": [50, 0, -51], "mean_distance_from_Pt_to_its_10_nearest_Si_Å": [2.633, 2.646, 2.659]}}, "biaxial_strain_on_(0 0 1)": {"strain_%": [-2.0, -1.0, 0.0, 1.0, 2.0], "stress_GPa": [-10.84, -5.22, 0.0, 4.82, 9.27], "volume_change_per_unit_strain": 1.64, "defect": {"change_in_formation_energy_meV": [164, 91, 0, -108, -232], "mean_distance_from_Pt_to_its_10_nearest_Si_Å": [2.623, 2.634, 2.646, 2.658, 2.67]}}, "uniaxial_stress_along_[1 0 0]": {"strain_%": [-1.0, 0.0, 1.0], "stress_GPa": [-3.78, 0.0, 3.65], "volume_change_per_unit_strain": 0.61, "defect": {"change_in_formation_energy_meV": [25, 0, -49], "mean_distance_from_Pt_to_its_10_nearest_Si_Å": [2.643, 2.646, 2.651]}}}, "run_times": ["PBEsol relaxation, in the DFT code (108 atoms): 23 s on 32 vCPUs (Intel Xeon).", "PBEsol relaxation and search for lower states of the perfect supercell, in the DFT code (108 atoms): 67 s on 32 vCPUs (AMD EPYC).", "PBEsol relaxation and search for lower states, in the DFT code (108 atoms): 125 s on 32 vCPUs (AMD EPYC).", "PBEsol relaxations and searches for lower states under strain of the perfect supercell, in the DFT code, 3 runs (108 atoms): 133 to 243 s each on 32 vCPUs (AMD EPYC).", "PBEsol relaxations and searches for lower states under strain, in the DFT code, 3 runs (108 atoms): 227 to 1,107 s each on 32 vCPUs (AMD EPYC, Intel Xeon).", "r²SCAN relaxation and search for lower states of the perfect supercell, in the DFT code (108 atoms): 177 s on 32 vCPUs (AMD EPYC).", "r²SCAN relaxation and search for lower states, in the DFT code (108 atoms): 339 s on 32 vCPUs (AMD EPYC).", "RPBE relaxation and search for lower states of the perfect supercell, in the DFT code (108 atoms): 75 s on 32 vCPUs (AMD EPYC).", "RPBE relaxation and search for lower states, in the DFT code (108 atoms): 148 s on 32 vCPUs (Intel Xeon)."]}